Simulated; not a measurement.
{"material": "amorphous SiO₂/largely crystalline HfO₂ with an oxide layer of 75% Po and 25% Ta", "family": "dipole layers between amorphous silica and largely crystalline hafnia", "design": {"dopant": "Po", "codopant": "Ta", "share": 25}, "added_cations_1e14_per_cm2": {"Po": 5.44, "Ta": 1.81}, "method": "Learned potentials made this structure. NEP89 quenched the two films, and PET-MAD relaxed them, and then, with every mass set to 25 u, melted the middle of the stack at 5000 K, held it at 3200 K for 4.5 ps, cooled it to 1400 K in 9 ps and then to 100 K, and relaxed it. r²SCAN at 500 eV (PAW, Γ point, dipole correction) then relaxed it for up to 12 steps, towards 0.12 eV/Å. Atoms tagged 0 stayed where the potentials put them, and those tagged 2 moved as one body. The undoped stacks' and crystalline oxides' values were calculated beforehand in the DFT code, with the same PAW files. A threshold shift is the vacuum step of a blank, which is the same stack with a layer of HfO₂, less this stack's.", "check_against_measurements": "This method missed its check: for six elements, differences between mean shifts were 0.32 V off, where 0.25 was allowed and predicting no change gives 0.44. That supports a large change's direction, and not its size. The other quantities are unchecked. No measured shift was compared for Po.", "limits": "There is no silicon channel, gate metal or fixed charge, and the layer was put at the interface by hand. The potentials have no explicit long-range electrostatics. PET-MAD's energies favour large dipoles more than r²SCAN's do, so it probably exaggerates differences between layers. The slab's free faces can set its gap. The melt's height is fixed by an assumed volume for each oxide, which the added thickness mostly repeats.", "note": "This is one small glass. Its step scatters from glass to glass by 0.6 to 1.2 V, depending on the layer, so only the mean of many is a prediction. A state's shares are as the DFT code divides it among the atoms, and another division would give other shares.", "zero_of_the_shifts": "The blank only adds HfO₂ to HfO₂, which should shift nothing, yet its vacuum step lies 0.26 ± 0.05 V from that of the stack with no layer, for an unknown cause. So the zero of these shifts is unsure by about that much, and those from the blank were mostly more negative than the measured ones.", "threshold_shift_of_all_cells_V": {"mean": -0.857, "standard_error": 0.063, "cells": 126, "mean_from_the_stack_with_no_layer": -0.587}, "r2SCAN": {"vacuum_step_hafnia_less_silica_eV": 0.213, "slab_gap_eV": 3.271, "highest_filled_state_shares": {"O": 0.95, "Si": 0.0, "Hf": 0.04, "Ta": 0.0, "Po": 0.0}, "lowest_empty_state_shares": {"O": 0.45, "Si": 0.01, "Hf": 0.02, "Ta": 0.01, "Po": 0.51}, "threshold_shift_V": -1.239, "largest_force_left_eV_per_angstrom": 0.42, "dopants": {"Po": {"effective_coordination_number": 3.66, "oxygen_bond_angstrom": 2.064, "share_of_its_oxygens_on_Si": 0.57, "share_of_its_oxygens_on_Hf": 0.33}, "Ta": {"effective_coordination_number": 4.42, "oxygen_bond_angstrom": 1.905, "share_of_its_oxygens_on_Si": 0.4, "share_of_its_oxygens_on_Hf": 0.4}}, "Si_O_Si_bridges": 39, "oxygens_on_one_Si": 18, "O_O_bonds": 0}, "structure_from_the_learned_potentials": {"cell_angstrom": [10.5, 10.5, 30.0], "elements": "O Si O Si O O O O O O Si O Si O O O O Si O Si O O O Si O O Si O O O O Si Si Si O O Si O Si O O O O O O O Si Si Si O Si O Si Si O Si O O O O Si O Si Si O O O O O O Si O O Hf O O O O O O O Hf O O Hf O O Hf Hf Hf Hf O O O O O Hf O O O O O Hf O Hf Hf Hf O Hf O Hf Hf O O O Hf O Hf Hf O O O O Hf O O O O O O Hf O O Hf O O Hf O O Hf Hf O O O O O O O O Ta O O Po O Po Po Po O O O O O O Ta O O Po Po O", "tags": "1000110001011011010110111001100111110001110011100010011110000100000001001121121222111222111222112121122121211221121121122122122221122211211222111111111111111111111111111", "positions_angstrom": [[1.092, 2.638, 10.794], [8.499, 0.38, 6.657], [6.005, 5.307, 8.25], [9.253, 5.872, 7.192], [5.798, 1.97, 16.249], [7.12, 3.754, 10.0], [2.183, 1.842, 8.438], [8.112, 10.235, 8.101], [0.698, 2.908, 6.518], [6.742, 8.657, 9.189], [9.8, 2.844, 7.365], [2.269, 5.695, 14.734], [0.958, 1.625, 9.537], [5.594, 0.103, 7.631], [5.189, 10.308, 12.516], [2.62, 10.128, 12.174], [1.512, 9.627, 8.107], [5.923, 1.044, 11.727], [10.091, 1.973, 8.701], [8.018, 7.67, 9.536], [4.524, 4.191, 10.147], [7.318, 10.379, 5.645], [6.242, 0.666, 10.148], [4.446, 3.887, 11.783], [5.132, 10.232, 17.088], [7.854, 5.862, 6.36], [1.434, 7.113, 6.343], [4.98, 2.34, 11.879], [8.78, 7.428, 12.954], [1.994, 0.681, 6.078], [9.397, 4.352, 7.731], [9.452, 8.582, 12.075], [1.648, 9.459, 11.086], [3.788, 10.005, 13.31], [3.658, 2.469, 18.503], [10.161, 4.919, 15.156], [5.011, 2.874, 6.442], [5.503, 6.865, 6.142], [4.252, 7.87, 6.15], [7.354, 1.342, 12.395], [8.819, 1.669, 16.84], [0.924, 0.195, 10.312], [9.069, 6.907, 8.456], [4.816, 9.271, 5.434], [8.918, 8.571, 10.539], [3.354, 0.599, 14.426], [8.116, 4.817, 10.764], [2.5, 8.381, 8.498], [2.096, 2.129, 6.834], [8.59, 2.023, 6.635], [10.414, 1.466, 17.219], [5.71, 4.23, 5.861], [5.738, 3.947, 9.126], [1.04, 4.682, 14.357], [7.506, 6.341, 10.38], [8.362, 0.727, 13.496], [3.752, 8.486, 13.928], [1.685, 7.072, 7.963], [0.053, 6.23, 6.224], [9.991, 10.393, 6.351], [1.025, 9.971, 6.577], [5.236, 4.912, 12.737], [6.66, 10.376, 8.813], [6.28, 5.552, 6.649], [3.852, 8.416, 7.617], [5.303, 1.534, 5.56], [3.381, 3.003, 6.408], [5.571, 2.79, 7.987], [1.128, 8.597, 5.748], [9.487, 1.845, 13.896], [5.718, 0.02, 6.008], [2.946, 6.941, 5.657], [1.188, 0.135, 20.897], [8.05, 9.342, 19.21], [6.416, 9.258, 22.746], [1.592, 3.141, 14.591], [6.289, 8.395, 18.93], [6.414, 4.011, 22.747], [9.652, 4.6, 10.433], [8.166, 3.685, 24.558], [8.166, 8.936, 24.559], [4.664, 5.125, 23.041], [0.985, 2.655, 17.36], [2.972, 5.109, 18.998], [9.982, 1.702, 20.465], [9.915, 9.259, 22.742], [1.172, 1.242, 24.506], [8.164, 10.374, 23.033], [1.238, 4.027, 18.846], [1.161, 9.323, 19.354], [8.048, 4.257, 19.334], [9.918, 1.284, 22.552], [4.666, 1.242, 24.505], [2.912, 4.012, 22.748], [8.044, 7.926, 20.723], [6.362, 5.582, 19.093], [4.666, 10.373, 23.034], [4.783, 0.189, 20.848], [1.163, 3.683, 24.566], [0.49, 4.903, 12.828], [9.197, 5.942, 18.803], [6.415, 6.535, 22.556], [2.914, 7.789, 24.137], [9.83, 3.316, 19.164], [2.914, 2.536, 24.133], [4.806, 4.213, 19.175], [9.915, 2.538, 24.134], [9.213, 10.023, 12.798], [2.732, 6.615, 20.398], [1.161, 8.936, 24.56], [1.165, 5.123, 23.04], [9.813, 6.873, 20.489], [4.62, 5.433, 20.937], [2.918, 1.289, 22.545], [8.335, 0.138, 20.826], [3.162, 1.386, 20.357], [4.661, 3.683, 24.561], [6.216, 6.953, 20.487], [4.313, 8.774, 18.437], [9.918, 4.008, 22.747], [8.158, 1.246, 24.503], [0.968, 5.369, 20.7], [1.171, 6.495, 24.509], [1.164, 10.375, 23.032], [2.454, 7.892, 18.761], [2.92, 6.539, 22.553], [2.914, 9.263, 22.751], [9.915, 6.534, 22.556], [8.167, 6.494, 24.511], [6.86, 6.142, 14.917], [6.45, 1.591, 20.421], [6.413, 1.285, 22.547], [4.666, 8.932, 24.559], [6.416, 7.786, 24.138], [1.439, 2.576, 20.337], [8.152, 2.67, 20.795], [9.915, 7.791, 24.135], [5.009, 4.58, 16.969], [4.381, 7.875, 20.343], [6.413, 2.537, 24.131], [8.167, 5.124, 23.038], [4.665, 6.492, 24.515], [7.01, 0.592, 18.708], [6.479, 3.044, 18.917], [4.688, 2.746, 20.698], [4.078, 7.635, 16.764], [2.946, 10.428, 18.74], [1.433, 8.238, 15.792], [7.516, 0.275, 14.791], [7.267, 0.522, 16.709], [1.104, 7.928, 20.844], [0.588, 8.512, 11.864], [3.885, 1.334, 16.746], [10.356, 0.582, 18.636], [0.991, 1.275, 14.099], [1.224, 4.659, 10.998], [6.794, 6.476, 12.927], [0.834, 5.515, 17.482], [0.597, 0.58, 15.976], [8.105, 4.623, 17.038], [8.035, 9.412, 17.103], [2.573, 8.51, 10.101], [7.867, 4.834, 12.379], [2.91, 7.426, 15.33], [9.893, 8.451, 18.997], [8.221, 5.387, 20.996], [6.509, 4.209, 15.769], [9.632, 6.177, 16.734], [2.883, 4.005, 12.137]]}, "structure_after_r2SCAN": {"cell_angstrom": [10.5, 10.5, 30.0], "elements": "O Si O Si O O O O O O Si O Si O O O O Si O Si O O O Si O O Si O O O O Si Si Si O O Si O Si O O O O O O O Si Si Si O Si O Si Si O Si O O O O Si O Si Si O O O O O O Si O O Hf O O O O O O O Hf O O Hf O O Hf Hf Hf Hf O O O O O Hf O O O O O Hf O Hf Hf Hf O Hf O Hf Hf O O O Hf O Hf Hf O O O O Hf O O O O O O Hf O O Hf O O Hf O O Hf Hf O O O O O O O O Ta O O Po O Po Po Po O O O O O O Ta O O Po Po O", "tags": "1000110001011011010110111001100111110001110011100010011110000100000001001121121222111222111222112121122121211221121121122122122221122211211222111111111111111111111111111", "positions_angstrom": [[1.078, 2.653, 10.797], [8.499, 0.38, 6.657], [6.005, 5.307, 8.25], [9.253, 5.872, 7.192], [6.019, 2.163, 16.221], [7.108, 3.784, 10.018], [2.183, 1.842, 8.438], [8.112, 10.235, 8.101], [0.698, 2.908, 6.518], [6.746, 8.671, 9.21], [9.8, 2.844, 7.365], [2.477, 5.81, 14.594], [0.962, 1.632, 9.546], [5.594, 0.103, 7.631], [5.287, 10.401, 12.482], [2.704, 10.132, 12.148], [1.512, 9.627, 8.107], [5.999, 1.14, 11.69], [10.091, 1.973, 8.701], [8.035, 7.686, 9.536], [4.477, 4.191, 10.072], [7.318, 10.379, 5.645], [6.258, 0.721, 10.11], [4.46, 3.955, 11.721], [5.448, 10.39, 16.957], [7.854, 5.862, 6.36], [1.434, 7.113, 6.343], [5.04, 2.424, 11.849], [8.782, 7.521, 12.92], [1.994, 0.681, 6.078], [9.397, 4.352, 7.731], [9.49, 8.645, 12.04], [1.699, 9.468, 11.091], [3.893, 10.072, 13.28], [3.901, 2.712, 18.384], [10.371, 5.148, 15.094], [5.011, 2.874, 6.442], [5.503, 6.865, 6.142], [4.252, 7.87, 6.15], [7.456, 1.462, 12.28], [9.057, 1.903, 16.748], [0.973, 0.203, 10.317], [9.069, 6.907, 8.456], [4.816, 9.271, 5.434], [8.966, 8.594, 10.496], [3.432, 0.666, 14.372], [8.13, 4.844, 10.772], [2.5, 8.381, 8.498], [2.096, 2.129, 6.834], [8.59, 2.023, 6.635], [10.652, 1.646, 17.106], [5.71, 4.23, 5.861], [5.738, 3.947, 9.126], [1.209, 4.83, 14.267], [7.52, 6.368, 10.379], [8.509, 0.883, 13.368], [3.95, 8.551, 13.871], [1.685, 7.072, 7.963], [0.053, 6.23, 6.224], [9.991, 10.393, 6.351], [1.025, 9.971, 6.577], [5.252, 5.061, 12.558], [6.66, 10.376, 8.813], [6.28, 5.552, 6.649], [3.852, 8.416, 7.617], [5.303, 1.534, 5.56], [3.381, 3.003, 6.408], [5.571, 2.79, 7.987], [1.128, 8.597, 5.748], [9.671, 1.983, 13.659], [5.718, 0.02, 6.008], [2.946, 6.941, 5.657], [1.586, 0.338, 20.748], [8.435, 9.533, 19.097], [6.801, 9.458, 22.626], [1.71, 3.272, 14.476], [6.683, 8.559, 18.788], [6.799, 4.211, 22.628], [9.669, 4.649, 10.412], [8.552, 3.885, 24.438], [8.551, 9.136, 24.439], [5.049, 5.325, 22.921], [1.302, 2.77, 17.216], [3.344, 5.317, 18.888], [10.339, 1.912, 20.36], [10.3, 9.459, 22.623], [1.558, 1.442, 24.386], [8.55, 10.574, 22.913], [1.653, 4.167, 18.696], [1.52, 9.508, 19.227], [8.424, 4.446, 19.228], [10.303, 1.484, 22.432], [5.052, 1.442, 24.385], [3.297, 4.212, 22.628], [8.436, 8.139, 20.597], [6.741, 5.771, 18.985], [5.051, 10.572, 22.914], [5.146, 0.386, 20.7], [1.548, 3.882, 24.446], [0.594, 5.059, 12.746], [9.57, 6.142, 18.701], [6.8, 6.735, 22.436], [3.3, 7.988, 24.018], [10.223, 3.525, 19.049], [3.3, 2.736, 24.013], [5.172, 4.421, 19.062], [10.3, 2.738, 24.014], [9.279, 10.113, 12.695], [3.112, 6.808, 20.292], [1.546, 9.136, 24.44], [1.55, 5.323, 22.92], [10.205, 7.066, 20.389], [4.998, 5.636, 20.814], [3.303, 1.489, 22.426], [8.722, 0.34, 20.693], [3.517, 1.59, 20.268], [5.046, 3.883, 24.442], [6.611, 7.142, 20.375], [4.704, 8.928, 18.313], [10.303, 4.208, 22.627], [8.543, 1.446, 24.383], [1.347, 5.574, 20.556], [1.556, 6.695, 24.39], [1.549, 10.575, 22.913], [2.835, 8.098, 18.652], [3.305, 6.738, 22.434], [3.299, 9.463, 22.631], [10.3, 6.734, 22.436], [8.552, 6.694, 24.391], [6.904, 6.22, 14.843], [6.806, 1.792, 20.318], [6.798, 1.485, 22.427], [5.051, 9.132, 24.439], [6.801, 7.986, 24.018], [1.806, 2.783, 20.235], [8.521, 2.869, 20.675], [10.3, 7.991, 24.015], [5.343, 4.761, 16.891], [4.77, 8.068, 20.214], [6.798, 2.737, 24.011], [8.552, 5.324, 22.918], [5.05, 6.692, 24.395], [7.314, 0.755, 18.608], [6.84, 3.232, 18.799], [5.042, 2.939, 20.57], [4.413, 7.757, 16.656], [3.32, 10.647, 18.541], [1.718, 8.339, 15.784], [7.694, 0.506, 14.697], [7.521, 0.692, 16.639], [1.48, 8.143, 20.721], [0.627, 8.531, 11.857], [4.135, 1.459, 16.728], [10.628, 0.765, 18.52], [1.153, 1.429, 13.983], [1.247, 4.661, 10.94], [6.84, 6.54, 12.901], [1.206, 5.688, 17.358], [0.735, 0.736, 15.826], [8.44, 4.854, 16.988], [8.384, 9.62, 16.965], [2.595, 8.501, 10.095], [7.9, 4.875, 12.389], [3.168, 7.489, 15.303], [10.276, 8.62, 18.833], [8.599, 5.597, 20.876], [6.873, 4.306, 15.782], [9.996, 6.399, 16.694], [2.9, 4.034, 12.072]]}, "run_times": ["melt and quench of 2 cells with the learned potential PET-MAD, 64 runs (169 atoms): 2,143 to 4,948 s each on 4 vCPUs (AMD EPYC, Intel Xeon).", "r²SCAN relaxation, 128 runs (169 atoms): 543 to 2,041 s each on 16 vCPUs (AMD EPYC, Intel Xeon).", "HSE06 single point, 4 runs (169 atoms): 779 to 1,603 s each on 16 vCPUs (AMD EPYC)."]}